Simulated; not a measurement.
{"formula": "Sr3P6O6N8", "space_group": "P-3", "property": "large polarons", "method": {"name": "r²SCAN, by Fröhlich's model and Feynman's solution of it, from the band masses, the Born charges and the vibrations at Γ", "program": "dft", "known_error": "In our tests on six simple semiconductors and halides, the electrons' coupling lay within 20% of the value that follows from measurements in five (listed by Devreese, arXiv:cond-mat/0004497) and was half of it in CuCl (whose measured phonon we took from memory), and holes, edges of d or f bands and compounds of Pb, Bi or Po weren't tested."}, "notes": ["Masses are in electron masses, at the polar phonons' energy from each band edge, and α is the Fröhlich coupling. The model leaves out short-range forces, which can trap a carrier whatever its α.", "The remaining notes are on the crystal's structure and ground state.", "The gap in r²SCAN is typically 20 to 30% too narrow, by our tests."], "values": {"electron_frohlich_coupling": 3.05, "electron_polaron_binding_meV": 167, "electron_polaron_mass_m_e": 1.3, "hole_frohlich_coupling": 5.22, "hole_polaron_binding_meV": 287, "hole_polaron_mass_m_e": null, "mean_longitudinal_polar_phonon_meV": 52}, "structure": {"cell": {"a": 7.312, "c": 6.032}, "sites": [["Sr", "1a", 0, 0, 0], ["Sr", "2d", "1/3", "2/3", 0.1158], ["P", "6g", 0.1761, 0.3982, 0.6104], ["O", "6g", 0.074, 0.3641, 0.8387], ["N", "2d", "1/3", "2/3", 0.58], ["N", "6g", 0.0276, 0.3303, 0.3942]], "relaxed_in": "r²SCAN", "starting_structure": "a measured one from the Crystallography Open Database"}, "ground_state": {"method": "r²SCAN", "program": "dft", "energy_above_hull_meV_per_atom": 0, "magnetic_order": "none"}, "notes_on_the_results": {"notes": ["ε∞ is 3.48 and ε₀ is 11.9, and 1/ε∞ − 1/ε₀, as a mean over directions, is 0.203. The longitudinal polar modes that screen most lie between 15 and 156 meV. One mean stands for them only roughly.", "Electrons, at Γ: the conductivity mass is 0.71, and α uses ⟨√m⟩² = 0.71. Summed over the polar modes, α is 3.05, and with a mean phonon of 52 meV the length √(ħ/2mω) is 10.1 Å. The polaron is bound by 167 meV, and its mass is 1.3.", "Holes, at A: the conductivity mass is 1.4, and α uses ⟨√m⟩² = 2.0. Summed over the polar modes, α is 5.22, and with a mean phonon of 51 meV the length √(ħ/2mω) is 6.1 Å. The polaron is bound by 287 meV, and its mass is 22. With the band's anisotropy, the coupling is taken to add to the polaron's mass as α = 7.11 would in a round band. By direction and band, the masses run from about 0.96 to 36 or more, so one mass stands for them only roughly. The polaron's mass counts as no value, since at so strong a coupling it rises steeply with any error in α, and the carrier may trap itself."]}, "run_times": {"this_property": ["r²SCAN DFPT Γ-point phonons, permittivity and Born charges with their ground state (23 atoms, 4×4×4 k-mesh): 5.7 min on 16 vCPUs (AMD EPYC).", "r²SCAN single point with band energies, 2 runs (23 atoms, 4×4×4 k-mesh, bands at 77 k-points): 11 s each on 16 vCPUs.", "r²SCAN single point with band energies, 2 runs (23 atoms, 4×4×4 k-mesh, bands at 7 k-points): 8 s each on 4 vCPUs (AMD EPYC).", "Together these used 99 vCPU-minutes."]}}